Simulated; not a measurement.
{"formula": "Ta2AlC", "space_group": "R3m", "property": "relaxed structure and formation energy", "method": {"name": "r²SCAN", "program": "dft", "known_error": "On alloys and other crystals with few anions or none in our tests, it missed measured formation enthalpies by 0.05 eV per atom and volumes by 1.5% on average. Its competing phases and elements may have used any of our builds. Put on one zero, their energies agreed within 0.13 meV per atom in nine of ten, but about one magnetic run in fifty ended in another state."}, "notes": ["A learned potential took the relaxation's first steps, and DFT finished it. No distortion of lower symmetry was looked for, except any that an order of spins or orbitals brings, so the crystal may be unstable against one.", "The values with spin–orbit coupling rest on a further run, with no atom moved. All the others leave it out.", "The hull is built from a list of measured and predicted phases of these elements, in the same method. Most of those were relaxed by a learned potential and then loosely by DFT, which in a few left the potential's cell as it was.", "In our tests the cohesive energies of 22 transition metals missed by 0.4 eV per atom on average, and a compound carries its elements' errors in proportion.", "The states at the Fermi level are averaged over about 0.1 eV.", "A label such as Ta1 counts that element's sites, in the structure's order.", "The formation energy is relative to bcc Ta, fcc Al and graphite."], "structure": {"cell": {"a": 3.068, "c": 21.017}, "sites": [["Ta", "3a", 0, 0, 0], ["Ta", "3a", 0, 0, 0.2131], ["Al", "3a", 0, 0, 0.4389], ["C", "3a", 0, 0, 0.6069]], "relaxed_in": "r²SCAN", "before_relaxation": {"source": "a calculated one from the Alexandria database", "space_group": "R3m", "cell": {"a": 3.099, "c": 21.025}, "sites": [["Ta", "3a", 0, 0, 0], ["Ta", "3a", 0, 0, 0.2144], ["Al", "3a", 0, 0, 0.4397], ["C", "3a", 0, 0, 0.6076]]}}, "values": {"formation_energy_eV_per_atom": -0.582, "energy_above_hull_meV_per_atom": 17, "cohesive_energy_eV_per_atom": 7.36, "band_gap_eV": 0.0, "states_at_fermi_level_per_eV_per_atom": 0.31, "unenhanced_sommerfeld_coefficient_mJ_per_K2_per_mol_of_atoms": 0.73, "density_g_per_cm3": 11.65, "volume_Å3_per_atom": 14.28, "magnetic_order": "none", "formation_energy_with_spin_orbit_eV_per_atom": -0.586, "band_gap_with_spin_orbit_eV": 0.0, "states_at_fermi_level_with_spin_orbit_per_eV_per_atom": 0.35, "dimensions_of_bonding": 3, "is_polar": true, "nearest_neighbours_Å": {"Ta–C": 2.17, "Ta–Al": 2.84}, "neighbours": {"Ta1": "3 C at 2.17 Å, 3 Al at 2.84 Å and 9 Ta (6 at 3.07 and 3 at 3.09 Å)", "Ta2": "3 C at 2.18 Å, 3 Al at 2.87 Å and 9 Ta (6 at 3.07 and 3 at 3.09 Å)", "Al": "6 Ta (3 at 2.84 and 3 at 2.87 Å) and 6 Al at 3.07 Å [anticuboctahedron]", "C": "6 Ta (3 at 2.17 and 3 at 2.18 Å) [CTa₆ octahedron]"}, "lowest_mixture_of_other_formulas": [{"formula": "Ta2C", "space_group": "P-3m1", "share_of_atoms": 0.375, "formation_energy_eV_per_atom": -0.698, "structure_is_from": "the Materials Project"}, {"formula": "Ta3AlC2", "space_group": "P6_3/mmc", "share_of_atoms": 0.375, "formation_energy_eV_per_atom": -0.653, "structure_is_from": "the Materials Project"}, {"formula": "TaAl3", "space_group": "I4/mmm", "share_of_atoms": 0.25, "formation_energy_eV_per_atom": -0.369, "structure_is_from": "the Materials Project"}], "energy_above_that_mixture_meV_per_atom": 17}, "measured": ["Measured on Ta2AlC (211 MAX phase, P63/mmc): Sommerfeld coefficient 1.77 mJ/(K²·mol of atoms) (low-temperature heat capacity).", "Measured on Ta2AlC (211 MAX phase, P63/mmc): band gap 0 eV (a metal, no gap).", "Measured on Ta2AlC (P63/mmc): density 11.82 g/cm³.", "Measured on Ta2AlC (P63/mmc): density 11.82 g/cm³ (theoretical density from lattice parameters)."], "notes_on_the_results": {"notes": ["Through its 3 C, each Ta shares edges with 3 Ta, and corners with 9 Ta (Ta–C–Ta 89 to 180°). That count leaves out Al.", "Another structure of this formula, one from the Materials Project in space group P6_3/mmc, lies 12 meV per atom below the crystal. That structure has a formation energy of −0.594 eV per atom and 14.3 Å³ per atom, and is listed with 8 atoms in its primitive cell. On its own mesh of k-points, that structure's gap is zero in r²SCAN. The Materials Project or the COD lists a sample in that space group.", "No lower state came from starting with parallel spins."]}, "run_times": {"relaxation_and_ground_state": ["The learned potential PET-MAD, first guess at the structure, which DFT may not use (4 atoms): 9 s on 4 vCPUs (AMD EPYC).", "r²SCAN single point, 4 runs (4 atoms): from 6 s (200 k-points, spin-polarised) to 10 s (722 k-points, spin-polarised, light settings) on 4 vCPUs (AMD EPYC), summing to 33 s.", "r²SCAN relaxation (4 atoms, 722 k-points, 5 steps): 13 s on 4 vCPUs (AMD EPYC).", "r²SCAN relaxation (4 atoms, 4,624 k-points, 6 steps): 14 s on 16 vCPUs (AMD EPYC).", "r²SCAN single point with band energies (4 atoms, 800 k-points, bands at 438 k-points): 16 s on 4 vCPUs (AMD EPYC).", "r²SCAN single point with density of states (4 atoms, 2,700 k-points): 15 s on 4 vCPUs (AMD EPYC).", "r²SCAN+SOC single point with density of states (4 atoms, 2,700 k-points): 14 s on 16 vCPUs (AMD EPYC).", "Together these used 13 vCPU-minutes."]}}